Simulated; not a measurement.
{"formula": "BaSr5Te6", "space_group": "C2/m", "property": "surface energy and band edges", "of": {"face": "(1 1 1)", "termination": "Sr2Te2, with BaSrTe2 at 1.50 Å beneath it as cut"}, "method": {"name": "r²SCAN+rVV10 on a slab, with HSE06 for the band edges that are marked so", "program": "dft", "known_error": "In our tests on ten faces, ionisation energies were on average 0.4 eV off in HSE06 and 0.8 in r²SCAN, and up to 1.1 and 1.7 too low (MgO), and seven faces' affinities 0.3 and 0.4 eV off on average, and up to 0.9 and 1.2; the surface energy is untested."}, "notes": ["The cut breaks 9.9 Sr–Te (3.31 to 3.37 Å) and 2.0 Ba–Te (3.43 Å) bonds per nm², for the two new faces together.", "The slab is bare and stoichiometric. A learned potential (PET-OMat) chose its cut and starting positions, from which r²SCAN+rVV10 relaxed it, with its middle held. A reconstruction may have been missed.", "The remaining notes are on the crystal's structure and ground state.", "The gap in r²SCAN+rVV10 is typically 20 to 30% too narrow, by our tests.", "With spin–orbit coupling a gap in r²SCAN+rVV10 is usually too narrow, so it needn't be nearer the real one than the gap without."], "structure": {"cell": {"a": 8.24, "b": 14.271, "c": 8.238, "beta": 109.49}, "sites": [["Ba", "2a", 0, 0, 0], ["Sr", "2d", 0, 0.5, 0.5], ["Sr", "4g", 0, 0.3328, 0], ["Sr", "4h", 0, 0.1651, 0.5], ["Te", "4i", 0.2562, 0, 0.746], ["Te", "8j", 0.2446, 0.3296, 0.7455]], "relaxed_in": "r²SCAN+rVV10", "starting_structure": "a calculated one from the Alexandria database", "slab": {"atoms": 60, "thickness_A": 22.6, "surface_cell": {"a": 8.24, "b": 12.59, "gamma": 77.4}}}, "values": {"surface_energy_J_per_m2": 0.62, "ionisation_energy_eV": 4.71, "electron_affinity_eV": 2.67, "ionisation_energy_hse06_eV": 4.91, "electron_affinity_hse06_eV": 2.51, "gap_at_face_eV": 2.04, "tensile_surface_stress_averaged_over_directions_N_per_m": 0.4, "outer_atoms_move_out_from_slab_middle_A": {"Te": 0.08, "Sr": -0.2}}, "ground_state": {"method": "r²SCAN+rVV10", "program": "dft", "energy_above_hull_meV_per_atom": 7, "magnetic_order": "none"}, "notes_on_the_results": {"notes": ["The values leave out spin–orbit coupling, which takes the crystal's gap from 2.04 to 1.77 eV, and can move both band edges."]}, "run_times": {"this_property": ["The learned potential PET-OMat, first guess at the structure, which DFT may not use (12 atoms): 8 s on 4 vCPUs (AMD EPYC).", "The learned potential PET-OMat, screening and relaxations of candidate slabs, 3 runs (at most 128 atoms): from 25 s (1 face) to 5.3 min (17 faces) on 16 vCPUs (AMD EPYC), summing to 6.4 min.", "r²SCAN+rVV10 relaxation in a fixed cell, 6 runs (4 k-points, cell with vacuum): from 27 s (36 atoms, 4 steps) to 1.8 min (72 atoms, 5 steps) on 16 vCPUs, summing to 7.1 min.", "r²SCAN+rVV10 single point, 9 runs (cell with vacuum): from 14 s (36 atoms, 2 k-points) to 85 s (72 atoms, 4 k-points) on 16 vCPUs, summing to 6.3 min.", "r²SCAN+rVV10 single point, 3 runs (12 atoms): from 14 s (48 k-points) to 15 s (32 k-points) on 4 vCPUs (AMD EPYC), summing to 43 s.", "r²SCAN+rVV10 single point with band energies, 3 runs (cell with vacuum): from 1.9 min (72 atoms, 6 k-points, bands at 12 k-points) to 3.7 min (60 atoms, 6 k-points, bands at 17 k-points) on 16 vCPUs, summing to 7.7 min.", "r²SCAN+rVV10 single point with band energies (12 atoms, 3×3×3 k-mesh, bands at 1 k-point): 8 s on 4 vCPUs (AMD EPYC).", "HSE06 single point with band energies, 2 runs (12 atoms, 3×3×3 k-mesh): 34 s (bands at 1 k-point) and 38 s (bands at 4 k-points) on 16 vCPUs (AMD EPYC).", "HSE06 single point, 3 runs (2 k-points, cell with vacuum): from 36 s (36 atoms) to 2.7 min (48 atoms) on 16 vCPUs, summing to 5.0 min.", "Together these used 9.1 vCPU-hours.", "These runs were for 3 cuts of its faces together."]}}